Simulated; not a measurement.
{"formula": "LaZn2", "space_group": "P-62m", "property": "optical response and colour of a metal", "method": {"name": "r²SCAN", "program": "dft", "known_error": "In our tests on 21 metals, its reflectance near 633 nm missed the measured one by 4 percentage points in the median, but by 19 to 28 in copper, TiN and AuAl₂, and in an earlier test by 38 in VN."}, "notes": ["The spectrum is that of independent particles, without local fields or spin–orbit coupling. The free electrons' damping isn't calculated, but taken as 0.1 eV. The transitions between bands are smeared by 0.1 eV, and their lifetimes, which would smooth peaks and dips, are left out.", "A reflectance is a flat surface's at normal incidence, and the colour is that of its mirror reflection in daylight. They and ε are means over polarisations. The film is free-standing and has that mean ε, and the sunlight is AM1.5G. The sphere is far smaller than the wavelength, and a value for a range is a mean over photon energy.", "r²SCAN misplaces the f levels of La, so the transitions from or to them are unreliable.", "The lowest plasmon is taken as the first energy at which ε₁ rises through zero with an ε₂ under 2, or under 5 if that zero is sharp. The strongest peak of energy loss can lie far higher. Over 8 eV ε₁ often grazes zero, so the plasmon can be many eV wide, and another zero could have counted. Its energy hasn't been tested against measurement."], "caution": "The crystal's structure or ground state is in some doubt; see the notes after the results.", "values": {"unscreened_plasma_energy_of_free_electrons_eV": 2.94, "least_unscreened_plasma_energy_over_polarisations_eV": 2.55, "polarisation_of_plasmon_and_onset": "along c", "lowest_plasmon_eV": 12.37, "interband_onset_eV": null, "reflectance_percent": {"450 nm": 65, "550 nm": 67, "633 nm": 67, "650 nm": 66}, "permittivity_at_633_nm": {"ε1": -9.9, "ε2": 30}, "interband_ε2": {"0.5 eV": 74, "0.75 eV": 53, "1 eV": 47, "1.25 eV": 45, "1.5 eV": 31, "2 eV": 29, "3 eV": 9.5, "5 eV": 6.6}, "plasmonic_quality_−ε1/ε2_at_633_nm": 0.33, "colour_CIELAB": {"L*": 86, "a*": 0, "b*": 2, "C*": 2}, "sunlight_absorbed_by_an_opaque_piece_percent": 34, "daylight_through_a_10_nm_film_percent": 18, "width_of_hyperbolic_range_eV": 0.0, "absorption_of_a_small_sphere_in_water_um2_per_um3": {"400 to 700 nm": 16, "700 to 1350 nm": 4.0}, "mean_interband_ε2_from_800_to_2500_nm": 48}, "structure": {"cell": {"a": 7.123, "c": 4.504}, "sites": [["La", "3f", 0.4271, 0, 0], ["Zn", "1a", 0, 0, 0], ["Zn", "2d", "1/3", "2/3", 0.5], ["Zn", "3g", 0.7744, 0, 0.5]], "relaxed_in": "r²SCAN", "starting_structure": "a calculated one from the Alexandria database"}, "ground_state": {"method": "r²SCAN", "program": "dft", "energy_above_hull_meV_per_atom": 64, "magnetic_order": "none"}, "notes_on_the_results": {"notes": ["The free electrons' plasma energy is 2.94 eV (2.5 across c and 3.6 along c). The plasmon is given for light polarised along c, where the crystal conducts best. That polarisation's ε₁ first rises through zero at 1.10 eV, but with an ε₂ of 25 that is too damped to count as a plasmon. The lowest zero that is sharp, or has little loss, is the plasmon at 12.37 eV.", "Up to 8 eV, the mean ε₂ of the transitions between bands has a local peak of 3.1 at 7.4 eV. For light polarised along c, the ε₂ of the transitions between bands is already over 1 at 0.3 eV, the lowest energy that is looked at, so no onset is given. A clear window, in which it stays under 1 just above the plasmon, is looked for only where the plasmon lies under 5 eV.", "The absorption of a small sphere of it in water has no strong, clear peak between 0.5 and 5 eV, but rises to 89 μm² per μm³ by 5 eV. The sphere's plasmon needs ε₁ near −3.5 and a small ε₂.", "From 0.44 eV to 1.10 eV, ε₁ is negative for one polarisation and positive for another, and that is the widest of several such stretches. But to count as hyperbolic it has to be larger in size than ε₂ in both, and no such range is 0.05 eV wide. Within that stretch it comes nearest at 0.92 eV, where ε is 11 + 59i across c and −14 + 24i along c.", "The remaining notes are on the crystal's structure and ground state.", "The crystal lies 64 meV per atom above another structure of this formula, one from the Materials Project in space group Imma."]}, "run_times": {"this_property": ["r²SCAN single point with independent-particle optics (9 atoms, 360 k-points, 146 bands, k·p interpolation between the k-points): 2.5 min on 4 vCPUs (Intel Xeon)."]}}